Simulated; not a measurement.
{"formula": "SiSe2", "space_group": "Ibam", "property": "point defect", "of": {"defect": "B on Si's site"}, "method": {"name": "r²SCAN+rVV10 supercell at one k-point, searched from several starting structures in PBEsol, corrected for its size, and set against HSE06's band edges, with the energies of the states that are stable or nearly so from a larger supercell of 96 atoms", "program": "VASP 6.6.1, with our DFT code for the band edges and the permittivity, and pydefect 0.10.1 for the correction", "known_error": "Twenty-four acceptors' levels were 0.26 eV from measured ones on average, and mostly too deep; formation energies were 0.5 eV off for Schottky and Frenkel pairs, nearly all in halides, and a like calculation of neutral oxygen vacancies was 0.8 eV off; those tests had no larger supercell, with which 21 acceptors' error fell from 0.22 to 0.16 eV."}, "notes": ["Charges from +1 to −1 were calculated, in a supercell of 48 atoms whose images lie 11.7 Å apart. There, at one mean-value k-point, away from Γ, VASP relaxed nine defect structures with PBEsol, and then, with r²SCAN+rVV10, the best at each charge that the defect held. A relaxation stops, often at its first step in the second functional, once it is predicted to gain under 4 meV more in the first or 8 meV in the second, and that gain is counted. One that runs out of steps may have up to 50 meV left. The size correction (after Kumagai and Oba) uses a static permittivity of 4.3 to 9.2 by axis.", "The remaining notes are on the crystal's structure and ground state.", "A real form can lie above another if it is made at high pressure or temperature. DFT can also misrank two forms, as r²SCAN puts rutile above anatase, and hcp Co above bcc.", "The gap in r²SCAN+rVV10 is typically 20 to 30% too narrow, by our tests."], "caution": "Some of these results are doubtful; see the notes after them.", "values": {"host_band_gap_eV": 2.62, "stable_charges": [0, -1], "transition_levels": [{"charges": "0/-1", "above_valence_band_eV": 0.9, "below_conduction_band_eV": 1.72}], "formation_energy_with_fermi_level_at_valence_band_top_eV": {"+1": 1.64, "0": 1.03, "-1": 1.93}, "formation_energy_with_fermi_level_in_mid_gap_eV": 0.62, "growth_for_these_energies": {"favours_the_defect": "most", "chemical_potentials_from_elements_at_0_K_eV": {"B": -0.44, "Si": -1.4}, "in_equilibrium_with": ["solid BSe₂ from the Materials Project"]}, "unpaired_electrons": {"0": 1, "-1": 0}, "capture_of_a_carrier": {"charge_before": 0, "captures": "electron", "zero_phonon_line_eV": 1.72, "relaxation_energy_eV": 0.13, "mean_phonon_energy_meV": null, "huang_rhys_factor": null, "classical_barrier_to_nonradiative_capture_eV": null, "emission_peak_if_radiative_eV": 1.59, "emission_width_at_300_K_eV": 0.19}}, "structure": {"cell": {"a": 5.999, "b": 9.57, "c": 5.849}, "sites": [["Si", "4a", 0, 0, 0.25], ["Se", "8j", 0.2146, 0.1244, 0]], "relaxed_in": "r²SCAN+rVV10", "starting_structure": "a measured one from the Crystallography Open Database"}, "ground_state": {"method": "r²SCAN+rVV10", "program": "our DFT code", "energy_above_hull_meV_per_atom": 15, "magnetic_order": "none"}, "notes_on_the_results": {"notes": ["Aligned by the mean electrostatic potential, HSE06's valence-band top lies 0.34 eV below r²SCAN+rVV10's, and its conduction-band bottom 0.27 eV above r²SCAN+rVV10's, whose gap is 2.01 eV with the supercell's settings. Unless it is said below, a deep level stays put while those edges move, so its depth changes by that edge's shift.", "With r²SCAN+rVV10, VASP also relaxed the states that are stable or nearly so in a larger supercell, of 96 atoms whose images lie 15.1 Å apart, and corrected them likewise. That changed their energies by −0.01 eV at 0 and −0.06 eV at −1. The results include those changes, while the structures, the relaxation that follows a capture and any other state's energy are the first cell's. Counting from the valence-band top, the first cell alone gave (0/−1) at 0.95 eV.", "At a charge of −1, it has 4 Se at 2.08 Å, where Si had 4 Se at 2.28 Å. At a charge of 0, with one unpaired electron and 71% of the atoms' spin on four Se, it has 4 Se at 2.06 Å, where Si had 4 Se at 2.28 Å.", "At a charge of 0 the defect can capture an electron from the conduction-band bottom, which frees 1.72 eV. The atoms then move, by 1.2 amu^½ Å in mass-weighted distance, and give 0.13 eV to phonons, so the emission peaks at 1.59 eV. Of that relaxation, 0.07 eV is the correction for the cell's size, mostly for the ions' polarisation beyond it. The motion and its forces are only those within the cell. They relax too little within the cell for the phonons' energy to be told from noise, but by a classical estimate the band is 0.19 eV wide at half its height at 300 K. As it came, that energy is 41 meV, for a Huang–Rhys factor of 3.1, which is only for information. The two states' parabolas cross 4.9 eV up, which is the classical barrier to capture without light. Any error in HSE06's gap passes into these energies. With so little relaxation the barrier can't be told from noise either. In our tests in GaN, this method's emission peaks were 0.15 to 0.9 eV too low.", "These further numbers aren't settled. At a charge of 0 the search for a trapped hole found one that is bound by 1.20 eV, but only 23% of it lies on its leading atom. The distortion that traps the hole costs 0.14 eV, so that its light would peak at 1.28 eV.", "With the Fermi level less than 0.69 eV below the conduction-band bottom its energy is below zero, so it would form until it had pushed the Fermi level back.", "At a charge of +1, where it isn't stable, the last carriers may be the band's own, which only so small a cell holds near the defect. Only the nearest neighbours are listed, so longer bonds may be left out. HSE06 often makes so wide a gap too narrow, by a few tenths of an eV or, in the widest, by over 2 eV, so levels may lie further from one edge or both than is given, and one just inside the true gap may be missed. The edges' error also passes into the formation energies of charged states, and of those with a shallow or localised carrier.", "The remaining notes are on the crystal's structure and ground state.", "The crystal lies 15 meV per atom above another structure of this formula, one built by analogy with a form of SiS₂, in space group P2_1/c, whose strongest bonds, judged by their lengths, form layers."]}, "run_times": {"this_property": ["Our DFT code, r²SCAN single point, 2 runs (6 atoms): 4 s (72 k-points) and 8 s (245 k-points) on 4 vCPUs (Intel Xeon 6975P-C).", "Our DFT code, r²SCAN single point with band energies, 3 runs (6 atoms): from 4 s (5×5×5 k-mesh, bands at 4 k-points) to 15 s (72 k-points, bands at 78 k-points) on 4 vCPUs, summing to 25 s.", "Our DFT code, HSE06 single point with band energies (6 atoms, 4×4×4 k-mesh, bands at 2 k-points): 30 s on 16 vCPUs (Intel Xeon).", "Our DFT code, r²SCAN DFPT Γ-point phonons, permittivity and Born charges with their ground state (6 atoms, 5×5×5 k-mesh, further k-points of its own for the field's response): 60 s on 4 vCPUs (Intel Xeon Platinum 8488C).", "pydefect, finite-size charge corrections, 17 runs: 2 to 3 s each on 4 vCPUs (Intel Xeon), summing to 36 s.", "Its runs, timed or not, include those on the perfect crystal, and any on an element, but not those behind its hull of competing phases."]}}